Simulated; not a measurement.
{"formula": "Mg2Rh5InB2", "space_group": "P4/mbm", "property": "electric field gradients and quadrupole couplings", "method": {"name": "r²SCAN", "program": "dft", "known_error": "In our tests on 74 crystals, 83 quadrupole couplings of various elements lay typically 10% from the measured ones, and within 25% four times in five, though small ones can be far off."}, "notes": ["The gradients are for atoms at rest. Vzz is the tensor's principal value of largest size. A coupling is the size of eQVzz/h, for the isotope's tabulated quadrupole moment Q (Stone, IAEA, INDC(NDS)-0833, 2021). A site's number counts its element's sites in the structure's order.", "Spin–orbit coupling is left out, which can move the gradients at and beside In. In our tests it moved some heavy elements' by next to nothing, and Bi's in Bi₂Se₃ by over half."], "values": {"sites": {"Mg": {"Vzz_1e21_V_per_m2": -0.25, "asymmetry": 0.41, "isotope": "25Mg", "quadrupole_coupling_size_MHz": 1.19, "highest_NQR_line_MHz": 0.347}, "Rh1": {"Vzz_1e21_V_per_m2": -5.4, "asymmetry": 0.71}, "Rh2": {"Vzz_1e21_V_per_m2": null}, "In": {"Vzz_1e21_V_per_m2": 3.99, "asymmetry": 0.0, "Vzz_axis": "along c (towards a neighbouring In)", "isotope": "115In", "quadrupole_coupling_size_MHz": 74.5, "highest_NQR_line_MHz": 12.4}, "B": {"Vzz_1e21_V_per_m2": 0.43, "asymmetry": 0.08, "isotope": "11B", "quadrupole_coupling_size_MHz": 0.421, "highest_NQR_line_MHz": 0.211}}}, "structure": {"cell": {"a": 9.555, "c": 2.954}, "sites": [["Mg", "4g", 0.177, 0.677, 0], ["Rh", "2c", 0, 0.5, 0.5], ["Rh", "8j", 0.0709, 0.2247, 0.5], ["In", "2a", 0, 0, 0], ["B", "4g", 0.3767, 0.8767, 0]], "relaxed_in": "r²SCAN", "starting_structure": "a calculated one from the Alexandria database"}, "ground_state": {"method": "r²SCAN", "program": "dft", "energy_above_hull_meV_per_atom": 0, "magnetic_order": "none"}, "notes_on_the_results": {"notes": ["In 10²¹ V/m², Vzz comes out as +0.99 (asymmetry 0.73) at Rh2. That isn't given as a value, since it changes much with the k-points.", "By Löwdin's projections, In's p orbital along the axis of Vzz holds 0.72 electrons, and the two across it 0.87 each on average. These counts move charge from anions to cations, so they compare only between sites with like neighbours, and to about 0.03 electron. In our tests an imbalance of under 0.2 electron followed the gradient poorly.", "At Mg, Rh1 and B, a coarser mesh of k-points may change the gradient by up to a quarter, or by 0.04 × 10²¹ V/m² where it is small."]}, "run_times": {"this_property": ["r²SCAN single point with electric field gradients, 2 runs (20 atoms): 17 s (324 k-points) and 18 s (700 k-points) on 16 vCPUs (AMD EPYC).", "r²SCAN single point (20 atoms, 324 k-points): 18 s on 16 vCPUs (AMD EPYC).", "Together these used 14 vCPU-minutes."]}}